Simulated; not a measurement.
{"formula": "AcMn3Ga4O12", "space_group": "Im-3", "property": "magnetic ground state among collinear orders", "method": {"name": "r²SCAN+U (U = 1.7 eV on Mn)", "program": "dft", "known_error": "On oxides and halides with a U in our tests, it told rightly whether a magnet has a net moment or is an antiferromagnet in 158 of 184, missed measured ordered moments by 0.3 μB on average, and gave an order to 10 of 11 that really have none."}, "notes": ["The moments are spins alone, and a site's is that within a sphere whose radius is about 0.4 of its atom's shortest bond.", "The values with spin–orbit coupling rest on a further run, with no atom moved and the spins started along c. All the others leave it out.", "In our tests on oxides, the gap in r²SCAN with a U missed measured ones by 0.5 eV on average, and was about as often too wide as too narrow."], "caution": "Some of these results are doubtful; see the notes after them.", "structure": {"cell": {"a": 7.456}, "sites": [["Mn", "6b", 0, 0.5, 0.5], ["Ga", "8c", 0.25, 0.25, 0.25], ["Ac", "2a", 0, 0, 0], ["O", "24g", 0, 0.1781, 0.3119]], "relaxed_in": "r²SCAN+U (U = 1.7 eV on Mn)", "starting_structure": "a calculated one from the Alexandria database"}, "values": {"magnetic_order": "antiferromagnetic", "kind_of_order_is_decided_in_this_method": true, "net_moment_μB_per_formula_unit": 0.0, "site_moments_μB": {"Mn": [3.38, -3.38], "O": [0.04, -0.04]}, "with_spin_orbit": {"sizes_of_spin_moments_μB": {"Mn": 3.38}}, "without_it_on_the_same_k_points": {"sizes_of_spin_moments_μB": {"Mn": 3.38}}, "list_of_orders": [{"order": "the ground state's order (spins opposed in all of the Mn–Mn pairs at 3.73 Å)", "energy_meV_per_magnetic_atom": -18.0}, {"order": "spins opposed in 2/3 of the Mn–Mn pairs at 3.73 Å", "energy_meV_per_magnetic_atom": -14.2}, {"order": "spins opposed in 1/3 of the Mn–Mn pairs at 3.73 Å", "energy_meV_per_magnetic_atom": -8.0}, {"order": "parallel spins", "energy_meV_per_magnetic_atom": 0}]}, "ground_state": {"method": "r²SCAN+U", "program": "dft", "energy_above_hull_meV_per_atom": 23}, "notes_on_the_results": {"notes": ["By their coarse meshes of k-points, the list's energies can be several meV off.", "Spins are opposed in all of the Mn–Mn pairs at 3.73 Å and in none at 5.27 Å. The spins form alternating (111) layers, 2.2 Å apart.", "This is the lowest state found from four collinear starts. The list's distances and energies, per Mn, are from rougher runs with fewer k-points, on the structure relaxed from parallel spins. With the full k-points, and relaxed only where that promised a gain, this state lies 18.0 meV per Mn below parallel spins. Relaxing this order promised next to no gain, so its structure is the one to which the parallel start relaxed.", "The electrons with a U may settle in several states, and this is the lowest that a search found in this cell."]}}